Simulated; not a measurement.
{"formula": "Y6Al7", "space_group": "R-3m", "property": "Bader charges", "method": {"name": "r²SCAN, with Bader's analysis of the density", "program": "our DFT code", "known_error": "In our tests on over 100 crystals, our DFT code's and VASP's mean charges of an element differed by 0.01 e in the median, and by about 0.3 e at most, in perchlorates, where our DFT code's match a calculation with all the electrons."}, "notes": ["Sites are numbered by element in the order of the structure's list, and are given only where an element's atoms differ by 0.05 e or more.", "A Bader charge is not an oxidation state: in a salt it's usually smaller, and in an alloy it also counts how the atoms share the space.", "Our own script averages the atoms' charges, and gives any maximum of the density on a bond between two like atoms of a non-metal or metalloid to those atoms.", "Electrons between the atoms, as in an electride, count as an atom's unless the density has a maximum there."], "caution": "The crystal's structure or ground state is in some doubt; see the notes after the results.", "values": {"mean_charges_e": {"Y": 1.01, "Al": -0.87}, "charges_of_unlike_sites_e": {"Y1": 0.94, "Y2": 1.37, "Y3": 0.72, "Al1": -0.63, "Al2": -0.91}, "mean_basin_volumes_Å3": {"Y": 20.5, "Al": 24.2}}, "structure": {"cell": {"a": 5.68, "c": 31.392}, "sites": [["Y", "6c", 0, 0, 0.1647], ["Y", "6c", 0, 0, 0.351], ["Y", "6c", 0, 0, 0.4491], ["Al", "3a", 0, 0, 0], ["Al", "18h", 0.1643, 0.8357, 0.7384]], "relaxed_in": "r²SCAN", "starting_structure": "a calculated one from the Alexandria database"}, "ground_state": {"method": "r²SCAN", "program": "our DFT code", "energy_above_hull_meV_per_atom": 67, "magnetic_order": "ferromagnetic", "kind_of_order_is_decided_in_this_method": false}, "notes_on_the_results": {"notes": ["The remaining notes are on the crystal's structure and ground state.", "The magnetic order is undecided, since a rougher run with opposed spins, which are slight within the atomic spheres, ended near or below parallel spins and wasn't followed up. DFT often gives a metal weak moments that the real one lacks, so this one's may not be real."]}, "run_times": {"this_property": ["Our DFT code, r²SCAN single point with Bader charges (13 atoms, 392 k-points, spin-polarised): 24 s on 16 vCPUs (AMD EPYC)."]}}